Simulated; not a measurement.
{"formula": "Fe2Pd4Au3", "space_group": "C2/m", "property": "magnetic moments under pressure", "method": {"name": "r²SCAN, from cells of slightly less and more volume with the shape and atoms relaxed, at 0 K", "program": "dft", "known_error": "In our tests of r²SCAN on three strongly magnetic metals, the net moment's fall with pressure was within 12% of the measured one in two of them, but three times too small in YFe₂, and in 29 crystals whose d ln m/d ln V was 1 or more, another meta-GGA found no magnetic order in half, and typically differed by a factor of two in the rest."}, "notes": ["The values leave out spin–orbit coupling.", "The remaining notes are on the crystal's structure and ground state.", "r²SCAN puts the magnetic metals Cr, Fe and Co too low in energy beside many of their compounds, so one that has been made can seem unstable, most of all where that element is among its competing phases.", "r²SCAN can give a metal moments that are too large, or that the real one lacks, and can choose the wrong order."], "structure": {"cell": {"a": 9.218, "b": 2.811, "c": 11.594, "beta": 113.53}, "sites": [["Fe", "4i", 0.4487, 0, 0.7799], ["Pd", "4i", 0.2131, 0, 0.8853], ["Pd", "4i", 0.3163, 0, 0.3242], ["Au", "2a", 0, 0, 0], ["Au", "4i", 0.1026, 0, 0.437]], "relaxed_in": "r²SCAN", "starting_structure": "a calculated one from the Alexandria database"}, "values": {"log_moment_slope_with_log_volume": 0.25, "hydrostatic_bulk_modulus_GPa": 168}, "ground_state": {"method": "r²SCAN", "program": "dft", "energy_above_hull_meV_per_atom": 68, "magnetic_order": "ferromagnetic"}, "notes_on_the_results": {"notes": ["With 2% less and more volume (steps of 0.02 in ln V), and the shape and atoms relaxed, in the same magnetic order, the pressure changes by +3.55 and −3.17 GPa, which is a bulk modulus of 168 GPa. Each 1% of volume changes a by 0.26%, b by 0.31% and c by 0.41%, and the angles too.", "The integral of the spin density's size, which is 0.93 μB per atom, changes by −0.51% when squeezed and by +0.50% when stretched, so d ln m/d ln V is 0.25. The net moment changes by −0.038 and +0.040 μB per formula unit."]}, "run_times": {"this_property": ["r²SCAN relaxation in a fixed cell, 9 runs (9 atoms, 735 k-points, spin-polarised): from 29 s (3 steps) to 2.0 min (2 steps) on 16 vCPUs, summing to 10 min."]}}